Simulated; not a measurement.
{"series": "The step along [011] between Al-ended (100) terraces, on the (6 -1 1) faces of B2 crystals", "what_changes": "the crystal", "about": "These values are gathered from the members' own records, and the series may have further members that aren't given here. A pair of members is compared in the methods that have both. The methods disagree on it if two put it in opposite orders, each by more than any stated margin, and it's otherwise too close to tell if one is within that margin. Signs are counted likewise. A percentage is null where the mean size is within the margin. Agreement between methods doesn't show that they're right.", "quantities": [{"quantity": "the step's energy, in meV/Å, with its lowest ending and the chemical potentials midway", "methods_and_checks": ["Single points in VASP on PBEsol's structures, each stretched to the method's own bulk lattice, at 0 K and with no reconstruction. The slabs are about 18 Å thick, with 0.3 eV of smearing. The method missed our check against 13 measured step energies: r²SCAN+rVV10 was within 20% on Cu, Ag, Pt and Pb, but far off on TiN(111) and Nb(110). Its dipoles were 28% and 76% under two measured ones."], "members": [{"member": "NiAl", "r²SCAN+rVV10": 109.4, "PBEsol": 91.6, "RPBE": 33.0, "LDA": 102.1}, {"member": "RuAl", "r²SCAN+rVV10": 343.6, "PBEsol": 307.6, "RPBE": 267.4, "LDA": 308.1}], "agreement": {"margin": 3.0, "all methods": {"on_each_member's_sign": {"agree": 2, "disagree": 0}, "on_each_pair's_order": {"agree": 1, "disagree": 0}}, "PBEsol against r²SCAN+rVV10": {"on_each_member's_sign": {"agree": 2, "disagree": 0}, "on_each_pair's_order": {"agree": 1, "disagree": 0}, "mean_difference": -26.9, "mean_absolute_difference_as_percent_of_the_mean_size": 11.9, "mean_absolute_difference_in_changes_between_members_as_percent_of_their_mean_size": 7.8}, "RPBE against r²SCAN+rVV10": {"on_each_member's_sign": {"agree": 2, "disagree": 0}, "on_each_pair's_order": {"agree": 1, "disagree": 0}, "mean_difference": -76.3, "mean_absolute_difference_as_percent_of_the_mean_size": 33.7, "mean_absolute_difference_in_changes_between_members_as_percent_of_their_mean_size": 0.1}, "LDA against r²SCAN+rVV10": {"on_each_member's_sign": {"agree": 2, "disagree": 0}, "on_each_pair's_order": {"agree": 1, "disagree": 0}, "mean_difference": -21.4, "mean_absolute_difference_as_percent_of_the_mean_size": 9.4, "mean_absolute_difference_in_changes_between_members_as_percent_of_their_mean_size": 12.0}}}, {"quantity": "the step's dipole, in debye for each period, with its lowest ending and the chemical potentials midway", "methods_and_checks": ["Single points in VASP on PBEsol's structures, each stretched to the method's own bulk lattice, at 0 K and with no reconstruction. The slabs are about 18 Å thick, with 0.3 eV of smearing. The method missed our check against 13 measured step energies: r²SCAN+rVV10 was within 20% on Cu, Ag, Pt and Pb, but far off on TiN(111) and Nb(110). Its dipoles were 28% and 76% under two measured ones."], "members": [{"member": "NiAl", "r²SCAN+rVV10": -0.197, "PBEsol": -0.181, "RPBE": -0.185, "LDA": 0.07}, {"member": "RuAl", "r²SCAN+rVV10": -0.783, "PBEsol": -0.717, "RPBE": -0.742, "LDA": -0.712}], "agreement": {"margin": 0.02, "all methods": {"on_each_member's_sign": {"agree": 1, "disagree": 1}, "on_each_pair's_order": {"agree": 1, "disagree": 0}}, "PBEsol against r²SCAN+rVV10": {"on_each_member's_sign": {"agree": 2, "disagree": 0}, "on_each_pair's_order": {"agree": 1, "disagree": 0}, "mean_difference": 0.041, "mean_absolute_difference_as_percent_of_the_mean_size": 8.4, "mean_absolute_difference_in_changes_between_members_as_percent_of_their_mean_size": 8.5}, "RPBE against r²SCAN+rVV10": {"on_each_member's_sign": {"agree": 2, "disagree": 0}, "on_each_pair's_order": {"agree": 1, "disagree": 0}, "mean_difference": 0.0265, "mean_absolute_difference_as_percent_of_the_mean_size": 5.4, "mean_absolute_difference_in_changes_between_members_as_percent_of_their_mean_size": 4.9}, "LDA against r²SCAN+rVV10": {"on_each_member's_sign": {"agree": 1, "disagree": 1}, "on_each_pair's_order": {"agree": 1, "disagree": 0}, "mean_difference": 0.169, "mean_absolute_difference_as_percent_of_the_mean_size": 34.5, "mean_absolute_difference_in_changes_between_members_as_percent_of_their_mean_size": 33.4}}}]}